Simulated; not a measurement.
{"formula": "Mn4Ta2O9", "space_group": "P-3c1", "property": "dielectric response", "method": {"name": "r²SCAN+U (U = 1.7 eV on Mn) finite displacements for the vibrations and the Born charges, by forces and Berry phases, and HSE06 perturbation theory for the electronic permittivity, at 0 K, in its magnetic order", "program": "dft", "known_error": "In our tests of this method on magnetic insulators in which HSE06 gave a value, most of them with a U, the electronic permittivity was typically 5% from the measured one (12 crystals, whose mean errors reached 10%), and the static one typically 7% (15, many measured at room temperature, whose mean errors reached 21%)."}, "notes": ["The indices and the reflectance, at normal incidence, hold well below the gap and above the vibrations, and the polarisability is by Clausius and Mossotti's relation. A single permittivity is a mean over directions, and the single index and the reflectance follow from the mean electronic permittivity. The principal indices are listed lowest first, and the birefringence is their spread.", "Tensors have x along a and y in the plane of a and b, and a Born tensor is that of the atom at its site's listed position, with a row for each direction of the field. An element's sites are numbered in the structure's order.", "The listed frequencies are harmonic, at Γ and transverse, with each degenerate set given once. Stability away from Γ wasn't calculated.", "The values leave out spin–orbit coupling.", "The remaining notes are on the crystal's structure and ground state.", "In our tests on oxides of divalent Mn or Ni, the gap in r²SCAN with a U was mostly too narrow, by up to 1.8 eV.", "r²SCAN+U can choose the wrong magnetic order, or give one to a crystal that really has none."], "caution": "Some of these results are doubtful; see the notes after them.", "values": {"static_permittivity": 16.1, "electronic_permittivity": 4.28, "ionic_permittivity": 11.9, "refractive_index": 2.07, "principal_refractive_indices": [2.025, 2.09, 2.09], "birefringence": 0.065, "reflectance_below_the_gap": 0.121, "electronic_polarisability_Å3_per_formula_unit": 22.0, "static_permittivity_tensor": [[15.5, 0, 0], [0, 15.5, 0], [0, 0, 17.4]], "electronic_permittivity_tensor": [[4.37, 0, 0], [0, 4.37, 0], [0, 0, 4.1]], "born_charges_e": [{"site": "Mn1", "mean": 2.69, "tensor": [[2.65, 0.03, 0], [-0.03, 2.65, 0], [0, 0, 2.77]]}, {"site": "Mn2", "mean": 2.4, "tensor": [[2.66, -0.09, 0], [0.09, 2.66, 0], [0, 0, 1.87]]}, {"site": "Ta", "mean": 5.59, "tensor": [[5.66, 0.12, 0], [-0.12, 5.66, 0], [0, 0, 5.46]]}, {"site": "O1", "mean": -2.41, "tensor": [[-2.98, 0, 0], [0, -1.71, 0.35], [0, 0.28, -2.56]]}, {"site": "O2", "mean": -2.35, "tensor": [[-1.86, 0.64, 0.52], [0.63, -3.11, -0.73], [0.63, -0.82, -2.09]]}], "infrared_active_frequencies_cm-1": [62, 128, 145, 168, 207, 217, 222, 234, 254, 265, 343, 352, 359, 369, 399, 442, 545, 546, 586, 589, 736], "permittivity_that_each_adds": [0.17, 0.68, 0.41, 0.13, 0.65, 0.88, 0.07, 1.72, 0.44, 2.26, 1.04, 0.01, 1.24, 0.13, 0.22, 0.49, 0.0, 0.33, 0.17, 0.76, 0.05], "other_optical_frequencies_cm-1": [61, 104, 109, 121, 132, 135, 163, 163, 173, 182, 193, 195, 227, 233, 238, 251, 255, 309, 314, 320, 342, 355, 359, 361, 403, 417, 434, 444, 545, 616, 618, 620, 620, 638, 772, 775, 781], "highest_polar_longitudinal_frequency_cm-1": 770}, "measured": ["Measured: highest zone-centre phonon 789 cm⁻¹ (polycrystal, 295 K, Raman)."], "structure": {"cell": {"a": 5.324, "c": 14.351}, "sites": [["Mn", "4d", "1/3", "2/3", 0.0185], ["Mn", "4d", "1/3", "2/3", 0.3036], ["Ta", "4c", 0, 0, 0.1432], ["O", "6f", 0.2769, 0, 0.25], ["O", "12g", 0.0274, 0.3353, 0.9139]], "relaxed_in": "r²SCAN+U (U = 1.7 eV on Mn)", "starting_structure": "a calculated one from the Materials Project"}, "ground_state": {"method": "r²SCAN+U", "program": "dft", "energy_above_hull_meV_per_atom": 0, "magnetic_order": "antiferromagnetic"}, "notes_on_the_results": {"notes": ["Perturbation theory here doesn't take r²SCAN with spin, so the electronic permittivity is HSE06's, on the same structure. The field's k-mesh was a little too coarse. So HSE06's response is corrected by half of the change that PBEsol+U shows from that mesh to a converged one, since HSE06's electronic permittivity changed by about that share in our tests. Uncorrected, the mean electronic permittivity is 4.25.", "Of the 11.9 that the ions add to the mean permittivity, 2.26 comes from the vibration at 265 cm⁻¹ (kinetic energy 82% O and 16% Ta), 1.72 from that at 234 cm⁻¹ (60% Mn and 36% O) and 1.24 from that at 359 cm⁻¹ (91% O). The lowest vibration that adds 0.1 or more is at 62 cm⁻¹ (54% Ta, 31% Mn and 15% O), and adds 0.17. The polar vibrations' mean frequency, weighted by what each adds and taken over inverse squares, is 221 cm⁻¹.", "The lowest optical vibration's kinetic energy is 54% Ta, 27% Mn and 19% O, and the highest one's 98% O.", "The structure's symmetry forbids piezoelectricity.", "For comparison, the crystal was relaxed again and calculated wholly in PBEsol, with a U of 3.9 eV on Mn. Its volume there is 0.1% smaller. That gives a mean electronic permittivity of 4.83 and a static one of 17.1, with the lowest vibration at 59 cm⁻¹. That relaxation, and any run in PBEsol with phonons or Berry phases, count in this record's times, but not in its values."]}, "run_times": {"this_property": ["r²SCAN+U finite-difference Γ-point phonons with their ground state (30 atoms, 36 k-points, spin-polarised): 15 min on 16 vCPUs (AMD EPYC).", "r²SCAN+U single point with Berry-phase polarisation (30 atoms, 50 k-points, spin-polarised): 4.1 min on 4 vCPUs (AMD EPYC).", "r²SCAN+U single point with Berry-phase polarisation, 15 runs (30 atoms, 50 k-points, spin-polarised): 2.7 to 5.4 min each on 16 vCPUs, summing to 46 min.", "HSE06 single point (30 atoms, 9 k-points, spin-polarised): 54 s on 16 vCPUs (AMD EPYC).", "HSE06 DFPT permittivity and Born charges with their ground state (30 atoms, 9 k-points, spin-polarised): 8.4 min on 32 vCPUs (AMD EPYC).", "PBEsol+U single point, 2 runs (30 atoms, spin-polarised): 19 s (36 k-points) and 57 s (144 k-points) on 4 vCPUs.", "PBEsol+U single point (30 atoms, 144 k-points, spin-polarised): 33 s on 16 vCPUs (AMD EPYC).", "PBEsol+U single point with band energies, 4 runs (30 atoms, 144 k-points, spin-polarised): from 25 s to 51 s (both of those: bands at 4 k-points) on 16 vCPUs, summing to 2.6 min.", "PBEsol+U DFPT permittivity and Born charges with their ground state, 2 runs (30 atoms, spin-polarised): 78 s (9 k-points) and 6.3 min (50 k-points, 72-point k-mesh for the field's response in a reduced basis) on 16 vCPUs (AMD EPYC).", "PBEsol+U relaxation (30 atoms, 36 k-points, spin-polarised, 5 steps): 48 s on 4 vCPUs (Intel Xeon 6975P-C).", "PBEsol+U DFPT Γ-point phonons, permittivity and Born charges with their ground state (30 atoms, 36 k-points, 36-point k-mesh for the field's response in a reduced basis, spin-polarised): 35 min on 16 vCPUs (AMD EPYC).", "Together these used 33 vCPU-hours."]}}